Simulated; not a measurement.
{"film": "amorphous In–Zn oxide (In:Zn = 5:1)", "defect": "one H in an oxygen vacancy", "method": "Plane-wave PAW DFT in VASP 6.6.1, with the potentials In_d, Ga_d_GW, Zn, O and H, at 450 eV, in a periodic amorphous cell of about 72 metal atoms, made self-consistent at the one k-point (¼, ¼, ¼). Each run begins with a rough one in PBEsol, which in a charged cell gives a BRMIX warning, as it starts from neutral atoms. Every run is a single point at a structure that r²SCAN relaxed in our DFT code, in a cell that a learned potential had quenched. A defect's structure is a minimum from a search about one site. It needn't be the lowest there, nor its charge the stable one. The cell has one defect for about 100 O, and a uniform background cancels any charge. Its O are matched to the perfect film's by the least movement, which also names any vacant site, and a distance from the defect is from the nearest of that site and its H. r²SCAN and LAK are meta-GGAs, and HSE06 is a screened hybrid. A quadrupole coupling, as NMR sees it, is C_Q = eQV_zz/h, where V_zz is the largest principal value in size of the electric field gradient at the nucleus, with the atoms at rest and no spin. η is that tensor's asymmetry, from 0 to 1, and near 1 the sign of C_Q means little. Q is 2.85783 for ²H, −25.58 for ¹⁷O, 772 for ¹¹⁵In, 107 for ⁷¹Ga and 122 for ⁶⁷Zn, in mb (Pyykkö, Mol. Phys. 116, 1328, 2018), the last good to 8%. The cores are frozen, so their polarisation is left out. The atoms described are any H, any hydroxyl's O, the nearest metal to any H on metal and, where electrons are trapped, the nearby metal or pair of metals whose spheres gain most s electrons in r²SCAN. Beside an H, those must also match the metals that hold the electrons in our DFT code. If that leaves no O or no metal, the most changed one is added, which is that within 4 Å whose 1s level the defect moves most, up or down. In, Ga and Zn count as bonded to O within 2.65, 2.35 and 2.5 Å, and to H within 2.45, 2.2 and 2.25, and H to O within 1.3.", "film's_making": "The film is modelled by 7 cubic, periodic and stoichiometric cells of 174 atoms, with no surface and no hydrogen of their own. A learned potential cooled each from a melt, at 30 K/ps from 1,900 to 700 K, at no pressure. Most compositions were cooled more slowly, but those like this one then tend to crystallise. 1 more of this film's cells was dropped for beginning to crystallise. r²SCAN relaxed the cells to zero pressure, though a cube keeps a shear stress of about 1 GPa, and aged them: it put a vacancy (neutral, and +2) or a proton at each O, or a hydride beside each metal atom, relaxed, undid that and relaxed again, and kept any form that was over 0.04 eV lower with no O–O or metal–metal bond. A wider search can still find lower ones. A sputtered or ALD film isn't made so, and its structure may differ.", "known_errors": "Against PySCF's r²SCAN with all electrons in 11 small molecules, the gradients at In, Ga and Zn were on average 10 to 12% too small with the usual potentials, and 2 to 4% with semicore ones, which free the next s and p shells. With either they were about 4% too small at O, and 3% too large at H. In four cells of amorphous InGaZnO₄, semicore potentials raised In's by 10%, Ga's by 9% and Zn's by 4%. No value here is corrected for that. In five defects' cells with the usual potentials, a cutoff of 600 eV or four k-points moved an element's in r²SCAN by under 1% on average. No larger cell was tried, and no second code has repeated a film.", "lab_check": "Against seven measured couplings of Zn, Ga and O in crystalline oxides and hydroxides, r²SCAN's median miss was 20%, which misses our bar of 15%, LAK's 20% and HSE06's 18%. r²SCAN's were 20 to 26% too small at three Ga, 43% at the one Zn, and up to 17% too large at three O. With semicore potentials, which we tried afterwards, its median miss was 18%. We found none at In or H, or in a film.", "series": "Quadrupole couplings: single H atoms in oxygen vacancies in amorphous In–Zn oxide (In:Zn = 5:1)", "cell": {"name": "cell 5, site 156", "atoms_with_no_defect": "In60 Zn12 O102", "side_Å": 13.24, "film's_density_g/cm³": 6.63}, "charge": "−1", "hydrogen_is": "H on metal", "metals_about_the_vacant_site_in_the_perfect_film": "In3", "atoms_within_4_Å_of_the_defect_or_described_below,_by_their_numbers_in_this_cell,_xyz_in_Å": "the vacant site: -0.82 1.18 0.49; H 173: 0.00 0.00 0.00; In 25: -1.07 2.26 -0.79; In 0: -1.19 -1.05 0.89; In 55: -1.04 2.18 2.14; O 135: -0.67 0.04 2.68; O 94: -1.71 -1.60 -1.15; Zn 63: 1.21 0.08 2.42; O 166: 2.46 -1.00 1.30; O 124: -3.25 1.51 -1.18; O 139: 0.09 -2.75 1.22; O 116: 2.16 1.61 1.56; O 167: -1.00 1.28 -2.70; In 45: -0.12 -2.14 -2.34; O 77: 1.33 3.09 -0.95; O 136: -2.96 1.98 2.88; O 137: -3.42 -1.04 0.79; O 78: 0.00 4.28 1.78; O 126: 1.27 -0.83 -3.11; O 89: 1.76 -2.78 -1.26; In 36: -2.55 -0.15 -2.60; O 170: -1.04 4.21 -1.64; In 54: 3.68 0.64 0.29; O 104: 0.24 2.30 3.95; O 123: -3.15 4.20 0.82; In 17: 2.15 -3.05 0.87; In 33: 2.19 3.59 0.92; In 53: 3.04 -1.33 -2.07", "about_this_form": ["In r²SCAN this form's highest filled level lies over the conduction edge or within 0.3 eV of it, so in a larger cell the band may take its electrons.", "Its H is bonded as at charge +1, and metals nearby trap the two further electrons. Except in Ga-rich films with no In, such forms nearly always lie over their site's form at +1 in HSE06, even with the Fermi level at the conduction edge."], "nuclei": [{"nucleus": "²H of atom 173", "is": "an H on metal", "neighbours_(and_how_many_O_each_metal_has)": "In at 1.82 Å (5 O); nearest O at 2.61 and 2.76 Å", "C_Q_MHz": {"r²SCAN": 0.043, "LAK": 0.044, "HSE06": 0.043}, "η": {"r²SCAN": 0.04, "LAK": 0.04, "HSE06": 0.03}}, {"nucleus": "¹⁷O of atom 78", "is": "the most changed O within 4 Å", "neighbours_(and_how_many_O_each_metal_has)": "In at 2.15 Å (5 O), In at 2.24 Å (6 O), In at 2.37 Å (4 O), In at 2.45 Å (6 O)", "from_the_defect_Å": 3.46, "in_the_perfect_film": "In at 2.18 Å (5 O), In at 2.23 Å (5 O), In at 2.34 Å (6 O), In at 2.45 Å (6 O)", "moved_from_there_Å": 0.24, "in_the_perfect_film_in_r²SCAN": {"C_Q_MHz": -2.74, "η": 0.98}, "C_Q_MHz": {"r²SCAN": -3.09, "LAK": -2.97, "HSE06": -3.33}, "η": {"r²SCAN": 0.46, "LAK": 0.49, "HSE06": 0.46}}, {"nucleus": "¹¹⁵In of atom 0", "is": "the nearest metal to an H on metal", "neighbours": "O at 2.15, 2.16, 2.18, 2.23 and 2.45 Å; H at 1.82 Å; nearest metal Zn at 3.06 Å", "from_the_defect_Å": 1.82, "in_the_perfect_film": "O at 2.13, 2.14, 2.17, 2.19, 2.20 and 2.41 Å; nearest metal Zn at 3.12 Å", "moved_from_there_Å": 0.25, "in_the_perfect_film_in_r²SCAN": {"C_Q_MHz": -176, "η": 0.64}, "C_Q_MHz": {"r²SCAN": 172, "LAK": 170, "HSE06": 179}, "η": {"r²SCAN": 0.59, "LAK": 0.61, "HSE06": 0.61}}, {"nucleus": "¹¹⁵In of atom 25", "is": "a metal with a share of the trapped electrons", "neighbours": "O at 2.13, 2.15, 2.34 and 2.54 Å; nearest metal In at 2.93 Å", "from_the_defect_Å": 1.7, "in_the_perfect_film": "O at 2.03, 2.05, 2.12, 2.31 and 2.39 Å; nearest metal In at 3.22 Å", "moved_from_there_Å": 0.44, "s_electrons_gained_in_r²SCAN": 0.12, "in_the_perfect_film_in_r²SCAN": {"C_Q_MHz": -318, "η": 0.94}, "C_Q_MHz": {"r²SCAN": -302, "LAK": -319, "HSE06": -326}, "η": {"r²SCAN": 0.91, "LAK": 0.84, "HSE06": 0.88}}, {"nucleus": "¹¹⁵In of atom 55", "is": "a metal with a share of the trapped electrons", "neighbours": "O at 2.06, 2.22, 2.23 and 2.37 Å; nearest metal In at 2.93 Å", "from_the_defect_Å": 1.95, "in_the_perfect_film": "O at 2.04, 2.11, 2.16, 2.23 and 2.23 Å; nearest metal Zn at 3.05 Å", "moved_from_there_Å": 0.24, "s_electrons_gained_in_r²SCAN": 0.11, "in_the_perfect_film_in_r²SCAN": {"C_Q_MHz": 132, "η": 0.42}, "C_Q_MHz": {"r²SCAN": -183, "LAK": -197, "HSE06": -199}, "η": {"r²SCAN": 0.89, "LAK": 0.84, "HSE06": 0.87}}], "other_atoms_within_4_Å": {"columns": "the atom (and its neighbours), its distance from the defect in Å, C_Q in MHz in the perfect film in r²SCAN, the same here in r²SCAN, LAK and HSE06, and η here in r²SCAN", "rows": ["O 135 (In3Zn) 2.47 -1.88 2.08 2.00 2.06 0.78", "O 94 (In4) 2.61 1.61 2.29 2.20 2.43 0.72", "Zn 63 (4 O) 2.70 -23.2 -22.5 -22.8 -23.6 0.27", "O 166 (In3Zn) 2.96 1.58 1.70 1.62 1.75 0.69", "O 124 (In4) 2.97 2.64 2.45 2.26 2.56 0.84", "O 139 (In3) 3.01 4.73 4.03 3.59 4.42 0.38", "O 116 (In3Zn) 3.11 -1.18 -1.00 0.86 -1.04 0.83", "O 167 (In3, was In4) 3.15 2.96 4.06 3.70 4.33 0.29", "In 45 (5 O) 3.18 246 237 235 250 0.76", "O 77 (In4) 3.22 1.26 1.50 1.49 1.51 0.59", "O 136 (In3) 3.30 -4.67 -4.74 -4.32 -4.98 0.95", "O 137 (In4) 3.43 1.46 1.63 1.61 1.67 0.07", "O 126 (In3) 3.46 5.22 5.22 4.74 5.54 0.28", "O 89 (In4) 3.52 -1.78 -2.01 -1.94 -2.11 0.81", "In 36 (6 O) 3.64 127 125 123 131 0.78", "O 170 (In3) 3.71 4.42 5.10 4.73 5.34 0.46", "In 54 (6 O) 3.75 207 201 196 213 0.61", "O 104 (In3) 3.79 3.80 4.40 4.05 4.65 0.55", "O 123 (In3) 3.83 2.93 2.98 2.70 3.27 0.81", "In 17 (6 O) 3.84 -144 -160 -160 -168 0.55", "In 33 (6 O) 3.89 315 323 320 335 0.49", "In 53 (5 O) 3.91 174 175 173 184 0.65"]}, "run_times": ["r²SCAN ground state, with core levels and field gradients, in VASP, 2 runs (174 atoms): 409 to 475 s each on 16 vCPUs (AMD EPYC).", "LAK ground state, with core levels and field gradients, in VASP (174 atoms): 745 s on 16 vCPUs (AMD EPYC).", "HSE06 ground state, with core levels and field gradients, in VASP (174 atoms): 2,701 s on 16 vCPUs (AMD EPYC)."]}